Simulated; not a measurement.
{"formula": "Rb2Ag2GeS4", "space_group": "C2/c", "property": "Bader charges", "method": {"name": "r²SCAN+rVV10, with Bader's analysis of the density", "program": "our DFT code", "known_error": "In our tests on over 100 crystals, our DFT code's and VASP's mean charges of an element differed by 0.01 e in the median, and by about 0.3 e at most, in perchlorates, where our DFT code's match a calculation with all the electrons."}, "notes": ["A Bader charge is not an oxidation state: in a salt it's usually smaller, and in an alloy it also counts how the atoms share the space.", "Our own script averages the atoms' charges, and gives any maximum of the density on a bond between two like atoms of a non-metal or metalloid to those atoms.", "The remaining notes are on the crystal's structure and ground state.", "r²SCAN+rVV10 puts Cu's and Ag's filled d levels too high, so such a compound's gap is typically 0.6 to 1.1 eV too narrow, and can close."], "structure": {"cell": {"a": 7.435, "b": 21.874, "c": 6.32, "beta": 115.92}, "sites": [["Rb", "4e", 0, 0.0605, 0.25], ["Rb", "4e", 0, 0.8093, 0.25], ["Ag", "4e", 0, 0.314, 0.25], ["Ag", "4e", 0, 0.4633, 0.25], ["Ge", "4e", 0, 0.6235, 0.25], ["S", "8f", 0.2027, 0.3179, 0.6608], ["S", "8f", 0.2057, 0.4346, 0.0488]], "relaxed_in": "r²SCAN+rVV10", "starting_structure": "a measured one from the Crystallography Open Database"}, "values": {"mean_charges_e": {"Rb": 0.82, "Ag": 0.35, "Ge": 1.4, "S": -0.93}, "mean_basin_volumes_Å3": {"Rb": 27.4, "Ag": 22.9, "Ge": 12.6, "S": 29.5}}, "ground_state": {"method": "r²SCAN+rVV10", "program": "our DFT code", "energy_above_hull_meV_per_atom": 0, "magnetic_order": "none"}, "run_times": {"this_property": ["Our DFT code, r²SCAN+rVV10 single point with Bader charges (18 atoms, 90 k-points): 21 s on 16 vCPUs (AMD EPYC)."]}}